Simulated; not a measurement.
{"formula": "Pd8Cu2S", "space_group": "Immm", "property": "electric field gradients and quadrupole couplings", "method": {"name": "r²SCAN", "program": "dft", "known_error": "In our tests on 74 crystals, 83 quadrupole couplings of various elements lay typically 10% from the measured ones, and within 25% four times in five, though small ones can be far off."}, "notes": ["The gradients are for atoms at rest. Vzz is the tensor's principal value of largest size. A coupling is the size of eQVzz/h, for the isotope's tabulated quadrupole moment Q (Stone, IAEA, INDC(NDS)-0833, 2021). A site's number counts its element's sites in the structure's order."], "caution": "Some of these results are doubtful; see the notes after them.", "structure": {"cell": {"a": 4.447, "b": 5.528, "c": 13.061}, "sites": [["Pd", "4g", 0, 0.2558, 0], ["Pd", "4i", 0, 0, 0.1883], ["Pd", "8l", 0, 0.2422, 0.3642], ["Cu", "4j", 0.5, 0, 0.3147], ["S", "2b", 0, 0.5, 0.5]], "relaxed_in": "r²SCAN", "starting_structure": "a calculated one from the Alexandria database"}, "values": {"sites": {"Pd1": {"Vzz_1e21_V_per_m2": null}, "Pd2": {"Vzz_1e21_V_per_m2": null}, "Pd3": {"Vzz_1e21_V_per_m2": null}, "Cu": {"Vzz_1e21_V_per_m2": -0.49, "asymmetry": 0.83, "Vzz_axis": "along a", "isotope": "63Cu", "quadrupole_coupling_size_MHz": 2.58, "highest_NQR_line_MHz": 1.43}, "S": {"Vzz_1e21_V_per_m2": 3.11, "asymmetry": 0.43, "isotope": "33S", "quadrupole_coupling_size_MHz": 5.21, "highest_NQR_line_MHz": 2.69}}}, "ground_state": {"method": "r²SCAN", "program": "dft", "energy_above_hull_meV_per_atom": 64, "magnetic_order": "none"}, "notes_on_the_results": {"notes": ["In 10²¹ V/m², Vzz comes out as −3.27 (asymmetry 0.63) at Pd1, +4.59 (asymmetry 0.43) at Pd2 and +5.67 (asymmetry 0.08) at Pd3. That isn't given as a value, since it's what is left of large parts that cancel, on which our codes have disagreed.", "By Löwdin's projections, Cu's d orbitals hold 9.78 electrons, and dxy + dx²−y² − (dxz + dyz)/2 − dz² is 0.00, with z along the axis of Vzz. These counts move charge from anions to cations, so they compare only between sites with like neighbours, and to about 0.03 electron. A positive imbalance makes Vzz more positive, but uneven p orbitals, which aren't counted, often outweigh it.", "At S, a coarser mesh of k-points may change the gradient by up to a quarter, or by 0.04 × 10²¹ V/m² where it is small.", "Where the asymmetry is near 1, Vzz's sign and axis say little."]}, "run_times": {"this_property": ["r²SCAN single point with electric field gradients (11 atoms, 1,125 k-points): 27 s on 16 vCPUs (Intel Xeon).", "r²SCAN single point with electric field gradients (11 atoms, 576 k-points): 58 s on 4 vCPUs (Intel Xeon).", "r²SCAN single point (11 atoms, 576 k-points): 1.9 min on 4 vCPUs (Intel Xeon).", "Together these used 19 vCPU-minutes."]}}